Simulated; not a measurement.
{"formula": "CaCo3O(PO4)3", "space_group": "P2_1/m", "property": "relaxed structure and formation energy", "method": {"name": "r²SCAN+U (U = 2.3 eV on Co)", "program": "dft", "known_error": "On oxides and halides with a U in our tests, it missed measured formation enthalpies by 0.03 eV per atom and volumes by 1% on average. Its competing phases and elements may have used any of our builds. Put on one zero, their energies agreed within 0.13 meV per atom in nine of ten, but about one magnetic run in fifty ended in another state."}, "notes": ["A learned potential took the relaxation's first steps, and DFT finished it. No distortion of lower symmetry was looked for, except any that an order of spins or orbitals brings, so the crystal may be unstable against one.", "The hull is built from a list of measured and predicted phases of these elements, in the same method. Most of those were relaxed by a learned potential and then loosely by DFT, which in a few left the potential's cell as it was.", "The energies of the metals with a U, and of O₂, F₂ and Cl₂, each have a shift that is fitted to measured formation enthalpies.", "A label such as Co1 counts that element's sites, in the structure's order.", "The formation energy is relative to fcc Ca, Co's fitted energy, black P (measured enthalpies usually start from red P or else from white P, which lies higher) and O₂'s fitted energy.", "Our list of phases has no other structure of this formula, so none was compared.", "The relaxed crystal is itself among the listed phases, one from the Materials Project.", "Its gap is called direct or indirect in the zone of the magnetic cell, which is twice as large as the crystal's primitive cell and folds its bands.", "In our tests on oxides, the gap in r²SCAN with a U missed measured ones by 0.5 eV on average, and was about as often too wide as too narrow.", "r²SCAN+U can choose the wrong magnetic order, or give one to a crystal that really has none."], "caution": "Some of these results are doubtful; see the notes after them.", "values": {"formation_energy_eV_per_atom": -2.147, "energy_above_hull_meV_per_atom": 36, "band_gap_eV": 1.09, "gap_is_direct": false, "least_direct_gap_eV": 1.12, "density_g_per_cm3": 3.69, "volume_Å3_per_atom": 11.66, "magnetic_order": "antiferromagnetic", "kind_of_order_is_decided_in_this_method": false, "net_moment_μB_per_formula_unit": 0.0, "dimensions_of_bonding": 3, "is_polar": false, "nearest_neighbours_Å": {"P–O": 1.51, "Co–O": 1.81, "Ca–O": 2.37}, "neighbours": {"Ca": "10 O (7 at 2.37 to 2.51 and 3 at 3.23 Å) [1 more O at 3.59 Å]", "Co1 and Co2": "6 O at 1.81 to 2.21 Å [CoO₆ octahedron, uneven bonds, angles 66 to 119°]", "Co3": "5 O at 1.82 to 1.98 Å", "P1, P2 and P3": "4 O at 1.51 to 1.57 Å", "O1, O3 and O6": "1 P at 1.51 to 1.56 Å and 1 Co at 1.82 to 1.94 Å (P–O–Co 133 to 165°)", "O2": "3 Co (1 at 1.81 and 2 at 1.99 Å)", "O4, O8, O9 and O10": "1 P at 1.52 to 1.54 Å, 1 Co at 1.97 to 2.21 Å and 1 Ca at 2.37 to 2.51 Å", "O5": "1 P at 1.55 Å and 2 Co at 1.96 and 2.12 Å", "O7": "1 P at 1.57 Å, 2 Co at 2.10 Å and 1 Ca at 3.23 Å"}, "shortest_distances_of_other_pairs_Å": {"Ca–P": 3.1, "Co–Co": 3.16, "Ca–Co": 3.8}, "lowest_mixture_of_other_formulas": [{"formula": "CaCo3(P2O7)2", "space_group": "P2_1/c", "share_of_atoms": 0.55, "formation_energy_eV_per_atom": -2.379, "structure_is_from": "the Materials Project"}, {"formula": "CaCoP2O7", "space_group": "P2_1/c", "share_of_atoms": 0.275, "formation_energy_eV_per_atom": -2.624, "structure_is_by_analogy": true}, {"formula": "Co3O4", "space_group": "Fd-3m", "share_of_atoms": 0.117, "formation_energy_eV_per_atom": -1.309, "structure_is_from": "the Materials Project"}, {"formula": "O2", "share_of_atoms": 0.058}], "energy_above_that_mixture_meV_per_atom": 36}, "structure": {"cell": {"a": 7.393, "b": 6.323, "c": 10.139, "beta": 100.32}, "sites": [["Ca", "2e", 0.3353, 0.25, 0.8028], ["Co", "2a", 0, 0, 0], ["Co", "2e", 0.3479, 0.25, 0.2039], ["Co", "2e", 0.7944, 0.25, 0.4345], ["P", "2e", 0.2204, 0.25, 0.4877], ["P", "2e", 0.6815, 0.25, 0.1119], ["P", "2e", 0.7398, 0.25, 0.7595], ["O", "2e", 0.0263, 0.25, 0.3976], ["O", "2e", 0.125, 0.25, 0.0953], ["O", "2e", 0.3614, 0.25, 0.3964], ["O", "2e", 0.4883, 0.25, 0.0291], ["O", "2e", 0.6383, 0.25, 0.2559], ["O", "2e", 0.7937, 0.25, 0.6221], ["O", "2e", 0.9221, 0.25, 0.8661], ["O", "4f", 0.2072, 0.5497, 0.9055], ["O", "4f", 0.2433, 0.06, 0.5841], ["O", "4f", 0.3786, 0.5614, 0.2141]], "relaxed_in": "r²SCAN+U (U = 2.3 eV on Co)", "before_relaxation": {"source": "a calculated one from the Materials Project", "space_group": "P2_1/m", "cell": {"a": 7.523, "b": 6.362, "c": 10.221, "beta": 100.06}, "sites": [["Ca", "2e", 0.338, 0.25, 0.8047], ["Co", "2a", 0, 0, 0], ["Co", "2e", 0.3489, 0.25, 0.1983], ["Co", "2e", 0.7906, 0.25, 0.4386], ["P", "2e", 0.2158, 0.25, 0.4855], ["P", "2e", 0.6858, 0.25, 0.1147], ["P", "2e", 0.7407, 0.25, 0.7637], ["O", "2e", 0.0195, 0.25, 0.4038], ["O", "2e", 0.1233, 0.25, 0.0887], ["O", "2e", 0.3451, 0.25, 0.3856], ["O", "2e", 0.4923, 0.25, 0.0325], ["O", "2e", 0.6408, 0.25, 0.258], ["O", "2e", 0.7868, 0.25, 0.6236], ["O", "2e", 0.9212, 0.25, 0.8664], ["O", "4f", 0.2063, 0.5476, 0.9044], ["O", "4f", 0.2473, 0.0598, 0.5815], ["O", "4f", 0.3778, 0.5607, 0.2097]]}}, "notes_on_the_results": {"notes": ["Through its 10 O, Ca shares edges with 6 Co and 4 P, and corners with 2 Ca, 1 Co and 2 P. Through its 6 O, Co1 shares edges with 2 Ca and 2 Co, and corners with 2 Co (Co–O–Co 126°) and 4 P. Through its 6 O, Co2 shares edges with 2 Ca and 1 P, and corners with 1 Ca, 3 Co (Co–O–Co 126 to 129°) and 3 P. Through its 5 O, Co3 shares edges with 2 Ca, and corners with 1 Co (Co–O–Co 129°) and 5 P. Through its 4 O, P1 shares an edge with 1 Ca, and corners with 4 Co. Through its 4 O, P2 shares edges with 2 Ca and 1 Co, and corners with 1 Ca and 3 Co. Through its 4 O, P3 shares an edge with 1 Ca, and corners with 1 Ca and 5 Co.", "Occupations of the d shells' natural orbitals, out of 1 for each spin, with U = 2.3 eV on Co: Co1, majority 1.00 × 3, 0.99 × 2 and minority 1.00, 0.37, 0.28, 0.13, 0.09; Co2, majority 1.00 × 2, 0.99 × 2, 0.98 and minority 1.00, 0.34, 0.25, 0.16, 0.14; Co3, majority 1.00 × 3, 0.99 × 2 and minority 1.00, 0.31, 0.21, 0.18, 0.16.", "The electrons with a U may settle in several states, and this is the lowest that a search found in this cell."]}, "run_times": {"relaxation_and_ground_state": ["The learned potential PET-OMat, first guess at the structure, which DFT may not use (40 atoms): 13 s on 4 vCPUs (AMD EPYC).", "r²SCAN+U single point, 47 runs: from 10 s (40 atoms, 48 k-points, light settings) to 1.9 min (80 atoms, 48 k-points, spin-polarised) on 16 vCPUs (AMD EPYC), summing to 39 min.", "r²SCAN+U search for the lowest filling of the orbitals (40 atoms, 8 k-points, spin-polarised, light settings): 18 min on 4 vCPUs (AMD EPYC).", "r²SCAN+U search for the lowest filling of the orbitals (80 atoms, 4 k-points, spin-polarised, light settings): 2.2 min on 16 vCPUs (AMD EPYC).", "r²SCAN+U relaxation, 4 runs: from 34 s (40 atoms, 48 k-points, 8 steps) to 82 s (40 atoms, 48 k-points, spin-polarised, 9 steps) on 16 vCPUs (AMD EPYC), summing to 3.4 min.", "r²SCAN+U single point with band energies, 4 runs (80 atoms, 48 k-points, spin-polarised): from 95 s (bands at 15 k-points) to 2.8 min (bands at 50 k-points) on 16 vCPUs (AMD EPYC), summing to 9.0 min.", "Together these used 16 vCPU-hours."]}}